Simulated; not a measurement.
{"formula": "TiPdZn", "space_group": "P-3m1", "property": "relaxed structure and formation energy", "method": {"name": "r²SCAN", "program": "dft", "known_error": "On alloys and other crystals with few anions or none in our tests, it missed measured formation enthalpies by 0.05 eV per atom and volumes by 1.5% on average. Its competing phases and elements may have used any of our builds. Put on one zero, their energies agreed within 0.13 meV per atom in nine of ten, but about one magnetic run in fifty ended in another state."}, "notes": ["A learned potential took the relaxation's first steps, and DFT finished it. No distortion of lower symmetry was looked for, except any that an order of spins or orbitals brings, so the crystal may be unstable against one.", "The hull is built from a list of measured and predicted phases of these elements, in the same method. Most of those were relaxed by a learned potential and then loosely by DFT, which in a few left the potential's cell as it was.", "In our tests the cohesive energies of 22 transition metals missed by 0.4 eV per atom on average, and a compound carries its elements' errors in proportion.", "The states at the Fermi level are averaged over about 0.1 eV.", "A label such as Zn1 counts that element's sites, in the structure's order.", "The formation energy is relative to ω-Ti (lower in r²SCAN than its usual form), fcc Pd (ferromagnetic in r²SCAN, unlike the real metal; the moments lower that metal by about 10 meV per Pd atom) and hcp Zn."], "caution": "Some of these results are doubtful; see the notes after them.", "values": {"formation_energy_eV_per_atom": -0.494, "energy_above_hull_meV_per_atom": 30, "cohesive_energy_eV_per_atom": 3.91, "band_gap_eV": 0.0, "states_at_fermi_level_per_eV_per_atom": 0.35, "unenhanced_sommerfeld_coefficient_mJ_per_K2_per_mol_of_atoms": 0.83, "density_g_per_cm3": 8.07, "volume_Å3_per_atom": 15.06, "magnetic_order": "none", "dimensions_of_bonding": 3, "is_polar": false, "nearest_neighbours_Å": {"Ti–Pd": 2.57, "Zn–Zn": 2.68}, "neighbours": {"Ti": "5 Pd (3 at 2.57, 1 at 2.59 and 1 at 2.76 Å) and 6 Zn (3 at 2.79 and 3 at 2.98 Å)", "Pd": "5 Ti (3 at 2.57, 1 at 2.59 and 1 at 2.76 Å) and 6 Zn (3 at 2.82 and 3 at 2.94 Å)", "Zn1": "2 Zn at 2.68 Å, 6 Ti at 2.79 Å and 6 Pd at 2.94 Å", "Zn2": "2 Zn at 2.68 Å, 6 Pd at 2.82 Å and 6 Ti at 2.98 Å"}, "shortest_distances_of_other_pairs_Å": {"Ti–Ti": 3.4, "Pd–Pd": 3.52}, "lowest_mixture_of_other_formulas": [{"formula": "TiPd2Zn", "space_group": "I4/mmm", "share_of_atoms": 0.667, "formation_energy_eV_per_atom": -0.634, "structure_is_from": "Alexandria"}, {"formula": "TiZn", "space_group": "P4/mmm", "share_of_atoms": 0.333, "formation_energy_eV_per_atom": -0.263, "structure_is_by_analogy": true}], "energy_above_that_mixture_meV_per_atom": 16}, "structure": {"cell": {"a": 4.415, "c": 5.353}, "sites": [["Ti", "2d", "1/3", "2/3", 0.2108], ["Pd", "2d", "1/3", "2/3", 0.727], ["Zn", "1a", 0, 0, 0], ["Zn", "1b", 0, 0, 0.5]], "relaxed_in": "r²SCAN", "before_relaxation": {"source": "a calculated one from the Open Quantum Materials Database", "space_group": "P-3m1", "cell": {"a": 4.443, "c": 5.387}, "sites": [["Ti", "2d", "1/3", "2/3", 0.2118], ["Pd", "2d", "1/3", "2/3", 0.7285], ["Zn", "1a", 0, 0, 0], ["Zn", "1b", 0, 0, 0.5]]}}, "notes_on_the_results": {"notes": ["The crystal lies 30 meV per atom above another structure of this formula, one built by analogy with a form of TiPtAl, in space group P6_3/mmc. That structure has a formation energy of −0.524 eV per atom and 14.7 Å³ per atom, and is listed with 6 atoms in its primitive cell. On its own mesh of k-points, that structure's gap is zero in r²SCAN.", "The relaxed crystal is itself among the listed phases, one from OQMD.", "No lower state came from starting with parallel or opposed spins."]}, "run_times": {"relaxation_and_ground_state": ["The learned potential PET-MAD, first guess at the structure, which DFT may not use (6 atoms): 11 s on 4 vCPUs (AMD EPYC).", "r²SCAN single point, 11 runs: from 6 s (6 atoms, 448 k-points, light settings) to 21 s (12 atoms, 243 k-points, spin-polarised, light settings) on 4 vCPUs (AMD EPYC), summing to 1.9 min.", "r²SCAN single point, 2 runs (12 atoms, 256 k-points, spin-polarised, light settings): 9 to 13 s each on 16 vCPUs (AMD EPYC).", "r²SCAN relaxation (6 atoms, 525 k-points, 6 steps): 14 s on 4 vCPUs (AMD EPYC).", "r²SCAN single point with band energies (6 atoms, 486 k-points, bands at 231 k-points): 13 s on 4 vCPUs (Intel Xeon).", "Together these used 16 vCPU-minutes."]}}